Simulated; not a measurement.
{"material": "amorphous SiO₂/largely crystalline HfO₂ with an oxide layer of 50% Dy and 50% Pr", "family": "dipole layers between amorphous silica and largely crystalline hafnia", "design": {"dopant": "Pr", "codopant": "Dy", "share": 50}, "added_cations_1e14_per_cm2": {"Dy": 3.63, "Pr": 3.63}, "method": "Learned potentials made this structure. NEP89 quenched the two films, and PET-MAD relaxed them, and then, with every mass set to 25 u, melted the middle of the stack at 5000 K, held it at 3200 K for 4.5 ps, cooled it to 1400 K in 9 ps and then to 100 K, and relaxed it. r²SCAN in our DFT code at 500 eV (PAW, Γ point, dipole correction) then relaxed it for up to 12 steps, towards 0.12 eV/Å. Atoms tagged 0 stayed where the potentials put them, and those tagged 2 moved as one body. The undoped stacks' and crystalline oxides' values were calculated beforehand in our DFT code, with the same PAW files. A threshold shift is the vacuum step of a blank, which is the same stack with a layer of HfO₂, less this stack's. The learned potential is poor for open 4f shells, so it melted Y in place of Dy, and only the DFT relaxation tells the two apart. There Dy is trivalent, with its 4f electrons held in the core, so their levels are left out of the gap. The learned potential is poor for open 4f shells, so it melted La in place of Pr, and only the DFT relaxation tells the two apart. There Pr is trivalent, with its 4f electrons held in the core, so their levels are left out of the gap.", "check_against_measurements": "This method missed its check: for six elements, differences between mean shifts were 0.32 V off, where 0.25 was allowed and predicting no change gives 0.44. That supports a large change's direction, and not its size. The other quantities are unchecked. Measured with Dy alone, in other stacks: about −0.25 V from a 1 nm cap, of which an unknown share reached the interface (Van Elshocht et al., Journal of Vacuum Science and Technology B 27, 209, 2009). No measured shift was compared for Pr.", "limits": "There is no silicon channel, gate metal or fixed charge, and the layer was put at the interface by hand. The potentials have no explicit long-range electrostatics. PET-MAD's energies favour large dipoles more than r²SCAN's do, so it probably exaggerates differences between layers. The slab's free faces can set its gap. The melt's height is fixed by an assumed volume for each oxide, which the added thickness mostly repeats.", "note": "This is one small glass. Its step scatters from glass to glass by 0.6 to 1.2 V, depending on the layer, so only the mean of many is a prediction. A state's shares are as our DFT code divides it among the atoms, and another division would give other shares.", "caution": "Some of these results are doubtful; see the notes after them.", "zero_of_the_shifts": "The blank only adds HfO₂ to HfO₂, which should shift nothing, yet its vacuum step lies 0.26 ± 0.05 V from that of the stack with no layer, for an unknown cause. So the zero of these shifts is unsure by about that much, and those from the blank were mostly more negative than the measured ones.", "threshold_shift_of_all_cells_V": {"mean": -0.549, "standard_error": 0.068, "cells": 128, "mean_from_the_stack_with_no_layer": -0.284}, "r2SCAN": {"vacuum_step_hafnia_less_silica_eV": -1.045, "slab_gap_eV": 3.93, "highest_filled_state_shares": {"Si": 0.01, "O": 0.95, "Hf": 0.01, "Dy": 0.03, "Pr": 0.01}, "lowest_empty_state_shares": {"Si": 0.02, "O": 0.5, "Hf": 0.04, "Dy": 0.08, "Pr": 0.37}, "threshold_shift_V": -0.351, "largest_force_left_eV_per_angstrom": 0.652, "dopants": {"Dy": {"effective_coordination_number": 5.07, "oxygen_bond_angstrom": 2.289, "share_of_its_oxygens_on_Si": 0.35, "share_of_its_oxygens_on_Hf": 0.53}, "Pr": {"effective_coordination_number": 5.02, "oxygen_bond_angstrom": 2.361, "share_of_its_oxygens_on_Si": 0.37, "share_of_its_oxygens_on_Hf": 0.53}}, "Si_O_Si_bridges": 44, "oxygens_on_one_Si": 8, "O_O_bonds": 0}, "structure_from_the_learned_potentials": {"cell_angstrom": [10.5, 10.5, 29.0], "elements": "Si O O Si O O O O O O O O O O Si O O O O Si O Si O Si O O O Si O O Si O Si Si O O O O O Si O O Si Si Si Si Si O O O O O O Si Si O O O Si Si Si Si O O O O O O Si Si O O O O Hf O O Hf Hf O O Hf O O O O O Hf Hf O O Hf Hf O O Hf O O O O O Hf O O O Hf Hf Hf O O Hf O O O Hf O O O O O O O O Hf O Hf Hf Hf Hf O O O O O O O O Hf Hf Hf Hf O O O O Dy O Dy O O O Dy O Pr Pr O O Pr O Pr O Dy O O", "tags": "10011111001101001000000010101101100110010001010000011001001111001111100122122122222111111222112121112121222112121222112211221121211122121222111111111111111111111111", "positions_angstrom": [[5.784, 5.358, 9.802], [6.033, 1.217, 6.185], [3.886, 8.082, 8.501], [2.052, 2.333, 11.31], [0.676, 1.534, 11.776], [0.886, 6.531, 11.714], [10.007, 0.104, 10.017], [7.407, 5.306, 10.148], [4.447, 2.524, 7.911], [1.002, 2.716, 5.148], [3.128, 2.144, 12.45], [7.625, 2.969, 11.461], [8.086, 0.843, 7.87], [1.435, 7.934, 9.603], [3.244, 1.565, 8.441], [6.092, 9.52, 7.717], [1.616, 3.935, 11.294], [9.304, 9.105, 7.92], [6.905, 5.936, 5.913], [1.547, 9.244, 5.752], [5.449, 5.414, 8.164], [9.769, 4.477, 8.38], [0.288, 3.91, 7.28], [2.596, 6.413, 5.875], [6.6, 10.081, 12.55], [10.462, 9.365, 5.472], [7.628, 10.001, 10.074], [6.982, 0.121, 6.887], [3.836, 5.645, 12.624], [5.294, 3.926, 10.482], [2.14, 1.703, 5.763], [9.596, 4.538, 11.655], [4.424, 7.026, 12.085], [4.805, 9.402, 8.688], [7.857, 9.764, 5.819], [8.987, 3.403, 9.293], [3.135, 7.965, 11.641], [8.753, 5.523, 7.69], [1.642, 5.239, 5.277], [5.988, 2.813, 11.446], [5.622, 3.816, 6.012], [9.032, 7.354, 5.856], [8.516, 5.862, 6.126], [6.835, 3.23, 14.324], [4.952, 2.414, 6.361], [10.398, 0.058, 11.625], [9.152, 8.893, 6.284], [4.192, 6.049, 5.855], [2.104, 0.169, 5.211], [2.278, 7.878, 5.17], [9.487, 4.816, 5.265], [2.623, 1.898, 9.877], [0.874, 9.212, 11.859], [5.515, 5.344, 6.528], [2.284, 7.912, 8.252], [5.185, 9.452, 10.253], [2.138, 6.531, 7.43], [2.01, 1.713, 7.399], [8.783, 10.278, 8.974], [1.615, 7.911, 11.193], [0.524, 5.105, 11.035], [8.379, 4.108, 10.632], [3.814, 0.082, 8.279], [1.738, 9.137, 7.355], [0.197, 5.298, 9.464], [9.473, 10.487, 12.931], [5.217, 6.602, 10.663], [5.728, 1.358, 10.85], [6.328, 10.325, 11.009], [0.465, 4.179, 5.69], [3.65, 2.209, 5.413], [5.12, 7.802, 13.309], [7.294, 10.055, 23.786], [2.046, 3.044, 23.803], [7.352, 8.114, 19.795], [2.046, 10.049, 23.791], [4.49, 6.541, 23.852], [2.39, 8.363, 19.641], [5.919, 3.044, 22.312], [9.734, 3.048, 23.849], [7.294, 3.051, 23.779], [0.674, 10.049, 22.319], [9.735, 6.551, 23.843], [3.288, 3.066, 19.554], [2.135, 7.106, 15.212], [8.955, 1.063, 18.628], [0.937, 1.388, 18.018], [1.964, 1.279, 16.164], [7.386, 4.664, 19.689], [2.046, 6.551, 23.802], [4.49, 3.039, 23.847], [0.676, 3.05, 22.328], [2.256, 4.85, 19.628], [0.864, 2.998, 20.19], [10.059, 4.799, 22.034], [4.986, 10.0, 18.033], [2.082, 8.297, 21.839], [0.908, 6.59, 20.146], [6.475, 10.035, 20.148], [2.362, 10.032, 15.268], [7.331, 8.298, 21.834], [10.139, 6.776, 18.492], [10.057, 8.3, 22.028], [9.026, 8.636, 18.845], [2.085, 4.801, 21.846], [8.589, 8.299, 23.416], [3.338, 1.292, 23.424], [7.278, 1.414, 19.732], [0.644, 4.77, 18.272], [7.332, 4.807, 21.83], [2.368, 1.238, 19.655], [4.489, 10.041, 23.85], [0.988, 8.314, 18.106], [9.735, 10.049, 23.842], [8.585, 1.299, 23.413], [7.329, 1.3, 21.828], [6.121, 4.973, 18.124], [3.656, 8.315, 17.847], [10.058, 1.302, 22.029], [4.802, 1.292, 22.028], [3.575, 10.048, 19.834], [6.095, 6.491, 20.181], [4.808, 4.795, 22.037], [3.338, 8.291, 23.425], [6.099, 3.049, 20.151], [4.81, 6.6, 18.261], [8.586, 4.799, 23.416], [10.23, 10.039, 18.126], [5.92, 10.045, 22.317], [0.94, 10.105, 20.058], [6.126, 1.208, 18.108], [8.565, 6.34, 19.639], [2.082, 1.304, 21.84], [4.806, 8.293, 22.034], [8.645, 3.065, 20.164], [7.296, 6.55, 23.796], [5.909, 3.689, 15.558], [0.676, 6.55, 22.325], [5.925, 6.545, 22.322], [3.341, 4.792, 23.43], [9.967, 2.952, 18.701], [3.262, 5.201, 17.782], [3.424, 6.601, 19.871], [5.744, 3.113, 13.05], [3.423, 0.936, 17.744], [9.878, 2.887, 13.788], [6.172, 8.259, 18.254], [4.174, 8.128, 15.273], [9.749, 9.735, 16.236], [5.445, 9.826, 16.049], [5.454, 6.626, 16.25], [7.397, 5.376, 16.287], [8.04, 4.342, 14.328], [0.633, 8.766, 14.705], [3.344, 3.931, 13.782], [7.68, 1.861, 14.438], [8.509, 4.133, 17.873], [7.419, 10.153, 14.576], [9.771, 6.399, 16.548], [4.677, 3.084, 17.594], [2.899, 3.003, 15.95], [1.338, 5.318, 16.113], [0.288, 1.782, 15.312], [0.912, 4.323, 14.271]]}, "structure_after_r2SCAN": {"cell_angstrom": [10.5, 10.5, 29.0], "elements": "Si O O Si O O O O O O O O O O Si O O O O Si O Si O Si O O O Si O O Si O Si Si O O O O O Si O O Si Si Si Si Si O O O O O O Si Si O O O Si Si Si Si O O O O O O Si Si O O O O Hf O O Hf Hf O O Hf O O O O O Hf Hf O O Hf Hf O O Hf O O O O O Hf O O O Hf Hf Hf O O Hf O O O Hf O O O O O O O O Hf O Hf Hf Hf Hf O O O O O O O O Hf Hf Hf Hf O O O O Dy O Dy O O O Dy O Pr Pr O O Pr O Pr O Dy O O", "tags": "10011111001101001000000010101101100110010001010000011001001111001111100122122122222111111222112121112121222112121222112211221121211122121222111111111111111111111111", "positions_angstrom": [[5.717, 5.33, 9.795], [6.033, 1.217, 6.185], [3.886, 8.082, 8.501], [2.018, 2.369, 11.25], [0.644, 1.593, 11.594], [0.802, 6.532, 11.72], [9.991, 0.14, 9.955], [7.322, 5.316, 10.181], [4.447, 2.524, 7.911], [1.002, 2.716, 5.148], [3.062, 2.069, 12.376], [7.545, 2.944, 11.406], [8.086, 0.843, 7.87], [1.47, 7.932, 9.625], [3.244, 1.565, 8.441], [6.092, 9.52, 7.717], [1.672, 3.993, 11.211], [9.304, 9.105, 7.92], [6.905, 5.936, 5.913], [1.547, 9.244, 5.752], [5.449, 5.414, 8.164], [9.769, 4.477, 8.38], [0.288, 3.91, 7.28], [2.596, 6.413, 5.875], [6.567, 10.242, 12.401], [10.462, 9.365, 5.472], [7.65, 9.831, 10.005], [6.982, 0.121, 6.887], [3.752, 5.889, 12.959], [5.219, 3.886, 10.401], [2.14, 1.703, 5.763], [9.519, 4.51, 11.626], [4.402, 7.085, 12.11], [4.805, 9.402, 8.688], [7.857, 9.764, 5.819], [8.92, 3.419, 9.257], [3.044, 8.027, 11.792], [8.753, 5.523, 7.69], [1.642, 5.239, 5.277], [5.92, 2.682, 11.237], [5.622, 3.816, 6.012], [9.032, 7.354, 5.856], [8.516, 5.862, 6.126], [6.389, 2.755, 14.189], [4.952, 2.414, 6.361], [10.371, 0.146, 11.552], [9.152, 8.893, 6.284], [4.192, 6.049, 5.855], [2.104, 0.169, 5.211], [2.278, 7.878, 5.17], [9.487, 4.816, 5.265], [2.633, 1.937, 9.844], [0.648, 9.157, 11.845], [5.515, 5.344, 6.528], [2.284, 7.912, 8.252], [5.177, 9.355, 10.248], [2.138, 6.531, 7.43], [2.01, 1.713, 7.399], [8.783, 10.267, 8.943], [1.546, 7.917, 11.219], [0.467, 5.072, 11.064], [8.31, 4.103, 10.603], [3.814, 0.082, 8.279], [1.738, 9.137, 7.355], [0.166, 5.288, 9.482], [9.435, 10.833, 12.844], [5.043, 6.508, 10.688], [5.802, 1.308, 10.408], [6.345, 10.301, 10.863], [0.465, 4.179, 5.69], [3.65, 2.209, 5.413], [5.245, 7.885, 13.234], [6.506, 9.594, 23.266], [1.258, 2.583, 23.283], [6.59, 7.668, 19.284], [1.259, 9.588, 23.271], [3.702, 6.08, 23.332], [1.585, 7.906, 19.15], [5.131, 2.583, 21.792], [8.946, 2.587, 23.329], [6.506, 2.591, 23.259], [-0.114, 9.589, 21.799], [8.948, 6.09, 23.323], [2.541, 2.628, 19.129], [1.404, 6.719, 14.895], [8.204, 0.597, 18.048], [0.235, 0.772, 17.663], [1.269, 1.125, 15.908], [6.7, 4.185, 19.187], [1.258, 6.09, 23.282], [3.702, 2.578, 23.327], [-0.112, 2.59, 21.808], [1.482, 4.395, 19.149], [0.082, 2.524, 19.616], [9.271, 4.338, 21.514], [4.201, 9.549, 17.674], [1.295, 7.836, 21.319], [0.126, 6.18, 19.648], [5.664, 9.582, 19.618], [1.303, 9.941, 14.904], [6.543, 7.838, 21.314], [9.385, 6.337, 17.99], [9.269, 7.839, 21.508], [8.294, 8.198, 18.418], [1.298, 4.341, 21.326], [7.801, 7.838, 22.896], [2.55, 0.831, 22.904], [6.582, 0.96, 19.209], [-0.114, 4.394, 17.811], [6.544, 4.346, 21.31], [1.595, 0.811, 19.227], [3.701, 9.581, 23.33], [0.224, 7.869, 17.553], [8.948, 9.588, 23.322], [7.798, 0.838, 22.893], [6.541, 0.839, 21.308], [5.403, 4.565, 17.683], [2.908, 7.857, 17.422], [9.27, 0.842, 21.509], [4.015, 0.832, 21.508], [2.788, 9.599, 19.361], [5.311, 6.08, 19.687], [4.02, 4.334, 21.517], [2.55, 7.83, 22.905], [5.357, 2.577, 19.61], [4.045, 6.141, 17.856], [7.798, 4.338, 22.896], [9.46, 9.572, 17.624], [5.132, 9.584, 21.797], [0.152, 9.586, 19.605], [5.425, 0.726, 17.589], [7.777, 5.908, 19.09], [1.294, 0.843, 21.32], [4.018, 7.832, 21.514], [7.919, 2.586, 19.523], [6.508, 6.09, 23.275], [5.306, 3.321, 15.24], [-0.111, 6.089, 21.805], [5.137, 6.084, 21.802], [2.553, 4.332, 22.91], [9.27, 2.492, 17.955], [2.53, 4.749, 17.352], [2.639, 6.15, 19.435], [5.474, 2.751, 12.806], [2.697, 0.58, 17.31], [9.374, 2.485, 13.65], [5.457, 7.82, 17.709], [3.492, 7.568, 14.862], [8.79, 9.278, 15.757], [4.489, 9.408, 15.672], [4.665, 6.13, 15.83], [6.757, 5.068, 15.904], [7.567, 3.893, 14.128], [-0.119, 8.329, 14.366], [3.186, 3.844, 13.688], [7.155, 1.406, 14.522], [7.773, 3.754, 17.343], [6.512, 9.67, 14.571], [9.005, 6.025, 16.038], [4.051, 2.657, 17.284], [2.396, 2.698, 15.576], [0.648, 4.808, 15.692], [-0.497, 2.314, 15.792], [0.582, 3.84, 13.816]]}, "notes_on_the_results": {"known_limit": "Where our DFT code holds a lanthanide's 4f shell in the core, it uses pslibrary's PAW files with an added f projector. That projector was set by agreement with VASP, so a repeat in VASP isn't wholly independent. "}, "run_times": ["melt and quench of 2 cells with the learned potential PET-MAD, 64 runs (164 atoms): 3,172 to 6,674 s each on 4 vCPUs (AMD EPYC, Intel Xeon).", "r²SCAN relaxation in our DFT code, 128 runs (164 atoms): 151 to 1,107 s each on 16 vCPUs (AMD EPYC, Intel Xeon).", "HSE06 single point in our DFT code, 4 runs (164 atoms): 592 to 872 s each on 16 vCPUs (AMD EPYC, Intel Xeon)."]}